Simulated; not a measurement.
{"formula": "BaMg5Au3", "space_group": "Cmcm", "property": "relaxed structure and formation energy", "method": {"name": "r²SCAN", "program": "our DFT code", "known_error": "On alloys and other crystals with few anions or none in our tests, it missed measured formation enthalpies by 0.05 eV per atom and volumes by 1.5% on average. Its competing phases and elements may have used any of our builds. Put on one zero, their energies agreed within 0.13 meV per atom in nine of ten, but about one magnetic run in fifty ended in another state."}, "notes": ["A learned potential took the relaxation's first steps, and DFT finished it. No distortion of lower symmetry was looked for, except any that an order of spins or orbitals brings, so the crystal may be unstable against one.", "The values with spin–orbit coupling rest on a further run, with no atom moved. All the others leave it out. In our tests on six compounds, our DFT code and VASP differed by 0.01 eV per atom on average in the coupling's effect on the formation energy.", "The hull is built from a list of measured and predicted phases of these elements, in the same method. Most of those were relaxed by a learned potential and then loosely by DFT, which in a few left the potential's cell as it was.", "In our tests the cohesive energies of 22 transition metals missed by 0.4 eV per atom on average, and a compound carries its elements' errors in proportion.", "The states at the Fermi level are averaged over about 0.1 eV.", "A label such as Mg1 counts that element's sites, in the structure's order.", "The formation energy is relative to bcc Ba, hcp Mg and fcc Au.", "Our list of phases has no other structure of this formula, so none was compared."], "values": {"formation_energy_eV_per_atom": -0.537, "energy_above_hull_meV_per_atom": 21, "cohesive_energy_eV_per_atom": 2.85, "band_gap_eV": 0.0, "states_at_fermi_level_per_eV_per_atom": 0.53, "unenhanced_sommerfeld_coefficient_mJ_per_K2_per_mol_of_atoms": 1.24, "density_g_per_cm3": 6.62, "volume_Å3_per_atom": 23.68, "magnetic_order": "none", "formation_energy_with_spin_orbit_eV_per_atom": -0.553, "band_gap_with_spin_orbit_eV": 0.0, "states_at_fermi_level_with_spin_orbit_per_eV_per_atom": 0.51, "dimensions_of_bonding": 3, "is_polar": false, "nearest_neighbours_Å": {"Mg–Au": 2.69, "Ba–Au": 3.59}, "neighbours": {"Ba": "7 Au (4 at 3.59, 2 at 3.76 and 1 at 4.12 Å), 14 Mg at 3.92 to 4.24 Å and 2 Ba at 4.36 Å", "Mg1": "4 Au at 2.81 Å and 6 Mg (2 at 2.97 and 4 at 3.05 Å)", "Mg2": "4 Au (1 at 2.69, 1 at 2.81 and 2 at 2.88 Å), 5 Mg (1 at 2.97, 2 at 3.09 and 2 at 3.18 Å) and 2 Ba at 3.92 Å", "Mg3": "4 Au (1 at 2.72, 2 at 2.77 and 1 at 2.81 Å), 5 Mg (1 at 2.88, 2 at 3.05 and 2 at 3.18 Å) and 3 Ba (2 at 4.13 and 1 at 4.23 Å)", "Au1": "6 Mg (4 at 2.77 and 2 at 2.81 Å) and 3 Ba (2 at 3.76 and 1 at 4.12 Å) [2 more Mg at 3.83 Å]", "Au2": "7 Mg at 2.69 to 2.88 Å, 1 Au at 3.53 Å and 2 Ba at 3.59 Å"}, "lowest_mixture_of_other_formulas": [{"formula": "Ba2Mg12Au7", "space_group": "P-6", "share_of_atoms": 0.778, "formation_energy_eV_per_atom": -0.553, "structure_is_from": "Alexandria"}, {"formula": "BaMg4Au2", "space_group": "P4_2/mnm", "share_of_atoms": 0.13, "formation_energy_eV_per_atom": -0.519, "structure_is_from": "Alexandria"}, {"formula": "BaMg2Au2", "space_group": "I4/mmm", "share_of_atoms": 0.093, "formation_energy_eV_per_atom": -0.65, "structure_is_from": "OQMD"}], "energy_above_that_mixture_meV_per_atom": 21}, "structure": {"cell": {"a": 4.364, "b": 14.361, "c": 13.602}, "sites": [["Ba", "4c", 0, 0.1646, 0.25], ["Mg", "4a", 0, 0, 0], ["Mg", "8f", 0, 0.1986, 0.5596], ["Mg", "8f", 0, 0.4417, 0.1442], ["Au", "4c", 0, 0.8778, 0.25], ["Au", "8f", 0, 0.3853, 0.547]], "relaxed_in": "r²SCAN", "before_relaxation": {"source": "a calculated one from the Alexandria database", "space_group": "Cmcm", "cell": {"a": 4.477, "b": 14.397, "c": 13.565}, "sites": [["Ba", "4c", 0, 0.1626, 0.25], ["Mg", "4a", 0, 0, 0], ["Mg", "8f", 0, 0.1984, 0.56], ["Mg", "8f", 0, 0.4421, 0.1442], ["Au", "4c", 0, 0.8836, 0.25], ["Au", "8f", 0, 0.3848, 0.5477]]}}, "notes_on_the_results": {"notes": ["The relaxed crystal is itself among the listed phases, one from Alexandria.", "No lower state came from starting with parallel spins."]}, "run_times": {"relaxation_and_ground_state": ["The learned potential PET-MAD, first guess at the structure, which DFT may not use (18 atoms): 12 s on 4 vCPUs (Intel Xeon).", "Our DFT code, r²SCAN single point, 4 runs (18 atoms): from 33 s (24 k-points, spin-polarised) to 93 s (80 k-points, spin-polarised, light settings) on 4 vCPUs, summing to 4.0 min.", "Our DFT code, r²SCAN single point (18 atoms, 80 k-points, spin-polarised, light settings): 16 s on 16 vCPUs (AMD EPYC).", "Our DFT code, r²SCAN relaxation (18 atoms, 96 k-points, 4 steps): 30 s on 4 vCPUs (Intel Xeon 6975P-C).", "Our DFT code, r²SCAN single point with band energies (18 atoms, 108 k-points, bands at 130 k-points): 1.7 min on 4 vCPUs (Intel Xeon 6975P-C).", "Our DFT code, r²SCAN single point with density of states (18 atoms, 81 k-points, 648-point k-mesh for the density of states): 12 s on 16 vCPUs (AMD EPYC).", "Our DFT code, r²SCAN+SOC single point with density of states (18 atoms, 81 k-points, 648-point k-mesh for the density of states): 85 s on 16 vCPUs (AMD EPYC).", "Together these used 56 vCPU-minutes."]}}